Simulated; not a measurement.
{"formula": "C5H3ClCuN2O2", "space_group": "Pbcm", "property": "magnetic ground state among collinear orders", "method": {"name": "r²SCAN+rVV10", "program": "dft", "known_error": "On insulators without a U in our tests, it told rightly whether a magnet has a net moment or is an antiferromagnet in 124 of 135, missed measured ordered moments by 0.4 μB on average, and gave an order to 9 of 22 that really have none. Its competing phases and elements may have used any of our builds. Put on one zero, their energies agreed within 0.13 meV per atom in nine of ten, but about one magnetic run in fifty ended in another state."}, "notes": ["The moments are spins alone, and a site's is that within a sphere whose radius is about 0.4 of its atom's shortest bond.", "r²SCAN binds monovalent Cu in oxides too weakly against divalent Cu and the metal, by about 0.1 eV for each Cu atom in our test against measurement. So it makes Cu₂O unstable against CuO and Cu, though the real one is stable. r²SCAN binds monovalent Cu in halides too weakly against divalent Cu and the metal, by 0.3 to 0.5 eV for each Cu atom in our tests against measurement. So it makes the real CuCl, CuBr and CuI unstable, and halides with less Cu too stable.", "Without a U, the gap in r²SCAN+rVV10 of a compound with moments on an open d shell can be several times too narrow."], "caution": "Some of these results are doubtful; see the notes after them.", "values": {"magnetic_order": "antiferromagnetic", "kind_of_order_is_decided_in_this_method": true, "net_moment_μB_per_formula_unit": 0.0, "site_moments_μB": {"Cu": [0.65, -0.65], "O": [0.04, -0.04], "N": [0.04, -0.04]}, "list_of_orders": [{"order": "spins opposed in none of the Cu–Cu pairs at 4.64 Å, all at 5.30 Å and all at 6.40 Å", "energy_meV_per_magnetic_atom": -36}, {"order": "the ground state's order (spins opposed in none of the Cu–Cu pairs at 4.64 Å, all at 5.30 Å and none at 6.40 Å)", "energy_meV_per_magnetic_atom": -36}, {"order": "spins opposed in half of the Cu–Cu pairs at 4.64 Å, all at 5.30 Å and all at 6.40 Å", "energy_meV_per_magnetic_atom": -36}, {"order": "spins opposed in half of the Cu–Cu pairs at 4.64 Å, all at 5.30 Å and none at 6.40 Å", "energy_meV_per_magnetic_atom": -36}, {"order": "spins opposed in all of the Cu–Cu pairs at 4.64 Å, all at 5.30 Å and all at 6.40 Å", "energy_meV_per_magnetic_atom": -35}, {"order": "parallel spins", "energy_meV_per_magnetic_atom": 0}]}, "structure": {"cell": {"a": 6.418, "b": 9.335, "c": 10.562}, "sites": [["Cu", "4a", 0, 0, 0], ["C", "4d", 0.0931, 0.029, 0.25], ["C", "4d", 0.1173, 0.4588, 0.25], ["C", "4d", 0.4676, 0.1525, 0.25], ["C", "8e", 0.3682, 0.1188, 0.1376], ["O", "8e", 0.196, 0.0669, 0.6436], ["N", "8e", 0.1802, 0.0573, 0.139], ["H", "4d", 0.381, 0.7033, 0.25], ["H", "8e", 0.4389, 0.1395, 0.0462], ["Cl", "4c", 0.8166, 0.25, 0]], "relaxed_in": "r²SCAN+rVV10", "starting_structure": "a measured one from the Crystallography Open Database"}, "ground_state": {"method": "r²SCAN+rVV10", "program": "dft", "energy_above_hull_meV_per_atom": 200}, "notes_on_the_results": {"notes": ["By their coarse meshes of k-points, the list's energies can be several meV off.", "Spins are parallel out to 4.67 Å, and opposed in all of the Cu–Cu pairs at 5.28 Å and in none at 6.42 Å. The spins form alternating (001) layers, 5.3 Å apart.", "This is the lowest state found from 19 collinear starts. The list's distances and energies, per Cu, are from rougher runs with fewer k-points, on the structure relaxed from parallel spins. With the two compared states relaxed and with the full k-points, this state lies 37 meV per Cu below parallel spins. The list leaves out further states, from −35 up."]}}